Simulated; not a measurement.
{"formula": "Y3Mg3PdAu2", "space_group": "P-62m", "property": "Mössbauer parameters", "of": {"nucleus": "197Au"}, "method": {"name": "r²SCAN", "program": "dft", "known_error": "Those of linear gold(I) were 11 to 38% too small, and those of square-planar gold(III) up to 1.9 mm/s off, most of all where the measured one is near zero."}, "notes": ["Spin–orbit coupling is left out, which can move the gradients at and beside Au. In our tests it moved some heavy elements' by next to nothing, and Bi's in Bi₂Se₃ by over half.", "The line was fitted to shifts from −1.47 to +2.45 mm/s, so one outside that range may be further off."], "values": {"sites": {"Au": {"isomer_shift_mm_per_s": null, "quadrupole_splitting_mm_per_s": 1.66, "Vzz_1e21_V_per_m2": 15.7, "asymmetry": 0, "Vzz_axis": "along c"}}}, "structure": {"cell": {"a": 7.555, "c": 4.068}, "sites": [["Y", "3f", 0.4105, 0, 0], ["Mg", "3g", 0.7594, 0, 0.5], ["Pd", "1a", 0, 0, 0], ["Au", "2d", "1/3", "2/3", 0.5]], "relaxed_in": "r²SCAN", "starting_structure": "a calculated one from the Open Quantum Materials Database"}, "ground_state": {"method": "r²SCAN", "program": "dft", "energy_above_hull_meV_per_atom": 1, "magnetic_order": "none"}, "notes_on_the_results": {"notes": ["The parameters are for atoms at rest. Velocities are for the γ ray of 77.3 keV. The splitting has the sign of eQVzz, for the ground level's tabulated quadrupole moment Q of +547 mb (Stone, IAEA, INDC(NDS)-0833, 2021).", "At Au the isomer shift comes out as +6.64 mm/s.", "By Löwdin's projections in the DFT code, Au's d orbitals hold 9.62 electrons, and dxy + dx²−y² − (dxz + dyz)/2 − dz² is +0.02, with z along the axis of Vzz. These counts move charge from anions to cations, so they compare only between sites with like neighbours, and to about 0.03 electron. A positive imbalance makes Vzz more positive, but uneven p orbitals, which aren't counted, often outweigh it.", "The isomer shift is against a source in Pt, from the density at the nucleus by a straight line that is fitted to the measured shifts of 12 sites. It misses those by nearly a fifth of their range, so the shift isn't given as a value."]}, "run_times": {"this_property": ["r²SCAN single point with electric field gradients (9 atoms, 2,420 k-points): 48 s on 4 vCPUs (Intel Xeon).", "r²SCAN single point with electric field gradients on a coarser k-mesh as a check (9 atoms, 1,296 k-points): 66 s on 4 vCPUs (Intel Xeon).", "r²SCAN single point (9 atoms, 588 k-points): 35 s on 4 vCPUs (AMD EPYC).", "Together these used 9.9 vCPU-minutes."]}}